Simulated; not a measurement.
{"formula": "NaMn(SCN)3·3H2O", "space_group": "P-3", "property": "relaxed structure and formation energy", "method": {"name": "r²SCAN+rVV10", "program": "dft", "known_error": "On molecular and organic crystals with hydrogen in our tests, none with a Hubbard U, it put 14 formation energies 0.1 eV per atom below their measured enthalpies, and made volumes 5% too small, on average. Its competing phases and elements may have used one too. Put on one zero, their energies agreed within 0.13 meV per atom in nine of ten, but about one magnetic run in fifty ended in another state."}, "notes": ["The hull is built from a list of measured and predicted phases of these elements, in the same method. Most of those were relaxed by a learned potential and then loosely by DFT, which in a few left the potential's cell as it was.", "In our tests the cohesive energies of 22 transition metals missed by 0.4 eV per atom on average, and a compound carries its elements' errors in proportion.", "The formation energy leaves out zero-point energy, which matters with so much hydrogen.", "A label such as Na1 counts that element's sites, in the structure's order.", "Our list of phases has no other structure of this formula, so none was compared.", "Without a U, the gap in r²SCAN+rVV10 of a compound with moments on an open d shell can be several times too narrow.", "r²SCAN+rVV10 can choose the wrong magnetic order, or give one to a crystal that really has none."], "values": {"formation_energy_eV_per_atom": -0.607, "energy_above_hull_meV_per_atom": 151, "cohesive_energy_eV_per_atom": 4.3, "band_gap_eV": 2.95, "gap_is_direct": true, "least_direct_gap_eV": 2.95, "density_g_per_cm3": 1.93, "volume_Å3_per_atom": 13.2, "magnetic_order": "antiferromagnetic", "kind_of_order_is_decided_in_this_method": true, "net_moment_μB_per_formula_unit": 0.0, "dimensions_of_bonding": 2, "is_polar": false, "nearest_neighbours_Å": {"O–H": 0.97, "C–N": 1.18, "C–S": 1.63, "Mn–N": 2.1, "Na–O": 2.34}, "neighbours": {"Na1": "6 O at 2.34 Å [NaO₆ octahedron, angles 84 to 96°]", "Na2": "6 O at 2.40 Å [NaO₆ octahedron, angles 81 to 99°]", "Mn": "3 N at 2.10 Å and 3 S at 2.71 Å [MnN₃S₃ octahedron, angles 77 to 99°]", "C": "1 N at 1.18 Å and 1 S at 1.63 Å (N–C–S 179°)", "O": "2 H at 0.97 Å (106° apart) and 2 Na at 2.34 and 2.40 Å (Na–O–Na 81°)", "N": "1 C at 1.18 Å and 1 Mn at 2.10 Å (C–N–Mn 157°)", "H1": "1 O at 0.97 Å, facing 1 S at 2.32 Å (O–H···S 163°)", "H2": "1 O at 0.97 Å, facing 1 N at 2.19 Å (O–H···N 157°)", "S": "1 C at 1.63 Å and 1 Mn at 2.71 Å (C–S–Mn 102°)"}, "shortest_distances_of_other_pairs_Å": {"Na–Na": 3.08}, "lowest_mixture_of_other_formulas": [{"formula": "NH4CH2O2N", "space_group": "Ibam", "share_of_atoms": 0.323, "formation_energy_eV_per_atom": -0.731, "structure_is_from": "the Materials Project"}, {"formula": "C3H6N6", "space_group": "P2_1/c", "share_of_atoms": 0.201, "formation_energy_eV_per_atom": -0.23}, {"formula": "Na2SO4", "space_group": "Fddd", "share_of_atoms": 0.16, "formation_energy_eV_per_atom": -2.009, "structure_is_from": "the Materials Project"}, {"formula": "MnS2", "space_group": "P-3m1", "share_of_atoms": 0.137, "formation_energy_eV_per_atom": -0.8, "structure_is_by_analogy": true}, {"formula": "(NH4)2S5", "space_group": "P2_1/c", "share_of_atoms": 0.082, "formation_energy_eV_per_atom": -0.3, "structure_is_from": "the Materials Project"}, {"formula": "C", "share_of_atoms": 0.08}, {"formula": "NaMnS2", "space_group": "Pmn2_1", "share_of_atoms": 0.017, "formation_energy_eV_per_atom": -1.155, "structure_is_by_analogy": true}], "energy_above_that_mixture_meV_per_atom": 151}, "measured": ["Measured at an unlisted temperature: a = 10.131 Å and c = 6.349 Å (Zeitschrift für Naturforschung B 53, 416, 1998; COD 7222569). The relaxed volume is 6.5% smaller. In the measured cell, the relaxed fractional coordinates put every atom but H within 0.11 Å of its measured place, and every H within 0.22 Å. A measured place of H is often rough, above all where it was found with X-rays, which hardly see H and put it too near the atom that it is bonded to.", "Measured: volume 14.11 Å³/atom (diffraction)."], "structure": {"cell": {"a": 9.952, "c": 6.155}, "sites": [["Na", "1a", 0, 0, 0], ["Na", "1b", 0, 0, 0.5], ["Mn", "2d", "1/3", "2/3", 0.0311], ["C", "6g", 0.0248, 0.4166, 0.782], ["O", "6g", 0.0214, 0.8306, 0.7582], ["N", "6g", 0.147, 0.4835, 0.8665], ["H", "6g", 0.0718, 0.2706, 0.2579], ["H", "6g", 0.1064, 0.8099, 0.7719], ["S", "6g", 0.1432, 0.678, 0.3369]], "relaxed_in": "r²SCAN+rVV10", "before_relaxation": {"source": "a measured one from the Crystallography Open Database", "space_group": "P-3", "cell": {"a": 10.131, "c": 6.349}, "sites": [["Na", "1a", 0, 0, 0], ["Na", "1b", 0, 0, 0.5], ["Mn", "2d", "1/3", "2/3", 0.0382], ["C", "6g", 0.0259, 0.4228, 0.7852], ["O", "6g", 0.0197, 0.8315, 0.7574], ["N", "6g", 0.1433, 0.4916, 0.866], ["H", "6g", 0.058, 0.249, 0.2473], ["H", "6g", 0.0918, 0.818, 0.7595], ["S", "6g", 0.1409, 0.6772, 0.3306]]}}, "notes_on_the_results": {"notes": ["DFT reaches this structure both by itself and after a learned potential has taken the relaxation's first steps. No distortion of lower symmetry was looked for, except any that an order of spins or orbitals brings, so the crystal may be unstable against one.", "Its volume ends 6% smaller than in the measured structure from which it began. The calculation leaves out thermal and zero-point expansion.", "Through its 6 O, each Na shares faces with 2 Na. Through its 3 N and 3 S, Mn shares no corner. That count leaves out C.", "The strongest bonds, judged by their lengths, form layers and chains, and the shortest contact between those is N–H at 2.19 Å. Between atoms other than H it is O–N at 3.10 Å.", "The formation energy is relative to bcc Na, antiferromagnetic δ-Mn (lower in r²SCAN+rVV10 than its usual form), graphite, O₂ molecules, N₂ molecules, H₂ molecules and orthorhombic S₈.", "The relaxed crystal is itself among the listed phases, one from the Materials Project, and the Materials Project or the COD lists a sample in its space group.", "The band gap is direct, at Γ. The valence bands are as high at a point near k = (0.33, 0.33, 0.33), to within 0.01 eV. Here k is in the reciprocal axes of the conventional cell."]}, "run_times": {"relaxation_and_ground_state": ["The learned potential PET-OMat, first guess at the structure, which DFT may not use (40 atoms): 10 s on 4 vCPUs (AMD EPYC).", "r²SCAN+rVV10 single point, 10 runs (spin-polarised): from 7 s (40 atoms, 24 k-points, light settings) to 30 s (80 atoms, 12 k-points, light settings) on 16 vCPUs (AMD EPYC), summing to 2.6 min.", "r²SCAN+rVV10 relaxation, 5 runs (40 atoms, spin-polarised): from 22 s (12 k-points, 7 steps) to 43 s (24 k-points, 7 steps) on 16 vCPUs (AMD EPYC), summing to 2.5 min.", "r²SCAN+rVV10 single point with band energies, 2 runs (40 atoms, 72 k-points, spin-polarised): 41 s (bands at 30 k-points) and 47 s (bands at 25 k-points) on 16 vCPUs (AMD EPYC).", "Together these used 1.8 vCPU-hours."]}}